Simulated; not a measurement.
{"property": "XPS core-level shifts at a defect", "host": "β-Ga₂O₃", "formula": "Ga2O3", "space_group": "C2/m", "defect": "Hf on a site of Ga next to an interstitial H", "symbol": "Hf_Ga–H_i(0)", "charge": 0, "series": ["Core-level shifts of Hf in β-Ga₂O₃", "Core-level shifts of the host's atoms around a guest on a site of Ga next to an interstitial H in β-Ga₂O₃"], "method": "Every value is calculated by DFT, and not measured, in the plane-wave PAW program VASP 6.6.1. The cell has 170 sites, on a lattice from r²SCAN in our DFT code, with one mean-value k-point, a cutoff of 410 eV, a finer grid for the density than usual and the PAW files Ga_d_GW, H, Hf_sv_GW and O. The start is the lowest state of this charge in an earlier search of many sites, shapes and spins, in r²SCAN and HSE06. Its relaxation is in the meta-GGA r²SCAN, as a closed shell. That state's bonds, charges and core levels are used to choose at most three atoms, within 5.5 Å of the defect. On that structure, r²SCAN, the screened hybrid HSE06 and the GGA PBEsol give each one's binding energy as the difference of two total energies (ΔSCF), without and with a whole core hole. Its electron leaves the cell, the valence electrons relax, and the atoms and the other core electrons are held. The hole has no spin, and there is no spin–orbit coupling. Such an energy holds a constant of the PAW file, so only its shift is given, from a reference in the same supercell. Our own code aligns each cell with the perfect one by its far atoms' core levels, and takes out the potential of a charged defect's images, as Kumagai and Oba's point charges (Phys. Rev. B 89, 195205) in the crystal's calculated static permittivity. Bader charges are from critic2, with the smooth valence density summed in the whole density's basins, so they can differ from all-electron ones. The warm-ups start from neutral atoms' density, which in a charged cell draws a harmless warning from VASP's mixer (BRMIX).", "definitions": "A positive shift is to a higher binding energy. It's that between two peaks of one sample, with one Fermi level, in the limit of few defects. A defect that moves the Fermi level also moves all the peaks together, which isn't counted. A charged defect's own potential is counted, with no screening by free carriers or by a nearby defect of the other sign. The initial-state part is from the Kohn–Sham core level in the ground state, and the screening part is the rest, which is negative where the electrons screen the hole better than at the reference. The final state is the one that an SCF with a closed shell reached, and there are no satellites, widths or intensities. Few atoms lie beside a dilute defect, so a shift doesn't show that its peak could be seen. A small v is a vacancy.", "lab_check": "This method missed its lab check, whose mark was a mean miss of 25%. On 36 shifts of a host's atom with one or two known bonds changed, r²SCAN's mean miss was 0.63 eV, or 56% of the measured shifts' mean size (59% in HSE06 and 52% in PBEsol). Of the 34 that were measured at 0.3 eV or more, it gave 33 the right sign and 1 almost no shift, but it gave the smaller shift of Si–H in silicon the wrong sign. All are lines of O, C, Si, Ge or As, so no metal's line was checked, and none was measured at a lone defect in a bulk crystal. They are of the same bond at a surface, at an interface or in a film, where its strain, screening and charge differ. Our shift was too large in 13 of the 14 where our defect was charged (mostly O–H), and too small in 15 of the 22 where it was neutral. On 6 shifts between two forms of a guest, mostly in heavily doped or implanted samples, r²SCAN's mean miss was 2.55 eV (89%), with every sign right. Most of that miss is from two shifts in SiO₂ between forms of opposite charge, which it made about 2.5 times too large.", "known_error": "In our tests in r²SCAN, a cell about twice as large moved 35 shifts at 16 charged defects by a mean 0.02 eV (1.5% of their mean size) and at most 0.08, and 12 shifts at 6 neutral ones by a mean 0.04 eV (6%) and at most 0.15, at a deep defect in silicon. A cutoff of 600 eV with harder PAW files for the light elements moved 20 shifts by a mean 0.01 eV (0.7%). Like atoms' core levels in the perfect cells differ by up to 0.04 eV, and mostly by under 0.01, so a shift of under 0.1 eV means little. Searching 61 defects again, with three times the random moves, found a lower state at 7 of their 183 stable charges (4%).", "notes": ["H has no core level.", "In our tests on a few gas molecules, this PAW file for Hf, with its frozen core, made Hf 4f shifts from the HfO₂ molecule's line about 0.3 eV (19%) larger than all-electron ΔSCF's in PySCF."], "lines": [{"line": "Hf 4f", "atom": "Hf2", "which": "the defect's own Hf", "neighbours_in_r²SCAN": "1 H at 2.04 Å and 6 O at 2.04 to 2.26 Å", "Bader_charge_in_r²SCAN_e": 2.59, "against": "the line of Hf_Ga(+1) in the same crystal", "shift_eV": {"r²SCAN": -0.7, "HSE06": -0.72, "PBEsol": -0.68}, "agreement_between_methods": "The three methods agree on the sign. They span 0.04 eV, or 6% of their mean size.", "parts_in_r²SCAN_eV": {"initial_state": -0.51, "screening": -0.19}, "alignment_and_images_included_in_r²SCAN_eV": -0.28, "reference_sites_in_r²SCAN": [{"neighbours": "6 O at 2.01 to 2.15 Å", "Bader_charge_e": 2.65}]}, {"line": "O 1s", "atom": "O7", "which": "the O whose bonds the defect changes most, or one of several such, which is on or near a site of its own, 2.1 Å from the nearest part of the defect", "neighbours_in_r²SCAN": "2 Ga at 1.86 to 1.87 Å and 1 Hf at 2.05 Å", "Bader_charge_in_r²SCAN_e": -1.31, "against": "the line of O on the same kind of site in the perfect crystal", "shift_eV": {"r²SCAN": 0.27, "HSE06": 0.27, "PBEsol": 0.25}, "shift_from_the_mean_line_of_all_its_sites_eV": {"r²SCAN": 0.39, "HSE06": 0.4, "PBEsol": 0.35}, "agreement_between_methods": "The three methods agree on the sign. They span 0.02 eV, or 8% of their mean size.", "parts_in_r²SCAN_eV": {"initial_state": 0.32, "screening": -0.05}, "alignment_and_images_included_in_r²SCAN_eV": 0.08, "reference_sites_in_r²SCAN": [{"share": 0.33, "neighbours": "4 Ga at 1.87 to 2.08 Å", "Bader_charge_e": -1.31, "shift_from_the_mean_eV": 0.1}, {"is_this_atom's": true, "share": 0.33, "neighbours": "3 Ga at 1.84 to 1.94 Å", "Bader_charge_e": -1.3, "shift_from_the_mean_eV": 0.12}, {"share": 0.33, "neighbours": "3 Ga at 1.84 to 1.94 Å", "Bader_charge_e": -1.3, "shift_from_the_mean_eV": -0.22}]}, {"line": "O 1s", "atom": "O12", "which": "of the O at and around the defect, the one with the largest negative initial-state shift, which is on or near a site of its own, 2.3 Å from the nearest part of the defect", "neighbours_in_r²SCAN": "3 Ga at 1.87 to 1.88 Å", "Bader_charge_in_r²SCAN_e": -1.29, "against": "the line of O on the same kind of site in the perfect crystal", "shift_eV": {"r²SCAN": -0.47, "HSE06": -0.49, "PBEsol": -0.44}, "shift_from_the_mean_line_of_all_its_sites_eV": {"r²SCAN": -0.35, "HSE06": -0.36, "PBEsol": -0.33}, "agreement_between_methods": "The three methods agree on the sign. They span 0.05 eV, or 11% of their mean size.", "parts_in_r²SCAN_eV": {"initial_state": -0.32, "screening": -0.15}, "alignment_and_images_included_in_r²SCAN_eV": 0.08, "reference_sites_in_r²SCAN": [{"share": 0.33, "neighbours": "4 Ga at 1.87 to 2.08 Å", "Bader_charge_e": -1.31, "shift_from_the_mean_eV": 0.1}, {"is_this_atom's": true, "share": 0.33, "neighbours": "3 Ga at 1.84 to 1.94 Å", "Bader_charge_e": -1.3, "shift_from_the_mean_eV": 0.12}, {"share": 0.33, "neighbours": "3 Ga at 1.84 to 1.94 Å", "Bader_charge_e": -1.3, "shift_from_the_mean_eV": -0.22}]}], "structure_in_r²SCAN": {"shape": "One H lies between the sites, with 2 Ga at 1.84 Å, 1 Hf at 2.04 Å and 3 O at 2.14 to 2.21 Å. One Hf lies on a 6-fold site of Ga, with 1 H at 2.04 Å and 6 O at 2.04 to 2.26 Å. Those two atoms are 2.04 Å apart. The site of Ga that holds Hf is of kind 2 of 2, which has 6 O at 1.94 to 2.07 Å in the perfect crystal.", "largest_force_eV_per_Å": 0.03, "triplet_above_the_closed_shell_at_this_structure_and_k_point_eV": 3.17, "nearest_and_most_shifted_atoms": {"columns": "atom, x, y and z (Å from the defect's middle), Bader charge (e), and initial-state shift (eV; Ga 2p, Hf 4f and O 1s) from its own site in the perfect crystal, or for one of the defect's own atoms from its reference", "rows": ["H1 0.325 0.000 -0.965 -0.51 –", "Hf2 -0.325 0.000 0.965 +2.59 -0.51", "Ga3 -0.513 -1.448 -1.722 +1.89 -0.12", "Ga4 -0.514 1.452 -1.725 +1.89 -0.11", "O5 -0.110 -1.818 0.076 -1.29 -0.18", "O6 -0.111 1.818 0.073 -1.29 -0.17", "O7 -2.374 0.000 0.826 -1.31 +0.32", "O8 1.558 0.002 1.858 -1.33 +0.12", "O9 2.526 0.003 -1.164 -1.30 -0.08", "O10 -0.564 1.520 2.619 -1.33 -0.02", "O11 -0.563 -1.516 2.622 -1.33 -0.03", "O12 -1.657 0.002 -2.059 -1.29 -0.32", "O13 0.832 1.521 -3.025 -1.30 -0.03", "O14 0.827 -1.520 -3.029 -1.31 -0.04", "Ga15 2.965 0.004 0.609 +1.90 +0.08", "Ga16 2.725 -1.523 -2.336 +2.00 -0.02", "Ga17 -0.464 -3.179 1.296 +2.00 -0.14", "Ga18 -3.506 0.000 -2.328 +1.99 -0.17", "O19 -0.595 4.595 2.658 -1.31 +0.14", "O20 -0.593 -4.596 2.663 -1.31 +0.15"]}, "references": {"Hf_Ga(+1)": "One Hf lies on a 6-fold site of Ga, with 6 O at 2.01 to 2.15 Å. The site of Ga that holds Hf is of kind 2 of 2, which has 6 O at 1.94 to 2.07 Å in the perfect crystal."}, "primitive_cell_Å": ["0.0000 3.0398 0.0000", "-1.3888 0.0000 5.6410", "6.1283 -1.5199 0.0022"], "supercell_matrix": [[-2, -2, -1], [-4, 1, 0], [1, -1, -2]], "nearest_image_Å": 12.6}, "run_times": ["r²SCAN relaxation in VASP, with core levels and a triplet's single point, 2 runs (170 to 171 atoms): 1,563 to 1,761 s each on 16 vCPUs (Intel Xeon).", "r²SCAN relaxation of the perfect cell in VASP, with core levels (170 atoms): 1,010 s on 16 vCPUs (AMD EPYC).", "r²SCAN single point in VASP, and its Bader charges in critic2, 3 runs (170 to 171 atoms): 614 to 855 s each on 16 vCPUs (AMD EPYC).", "r²SCAN single points without a core hole and with each, in VASP, from a semilocal warm-up, 3 runs (170 to 171 atoms): 1,127 to 2,397 s each on 16 vCPUs (AMD EPYC, Intel Xeon).", "HSE06 single point without a core hole, in VASP, from a semilocal warm-up, 3 runs (170 to 171 atoms): 2,405 to 2,858 s each on 16 vCPUs (AMD EPYC).", "HSE06 single point with a core hole, in VASP, from a semilocal warm-up, 7 runs (170 to 171 atoms): 2,462 to 3,455 s each on 16 vCPUs (AMD EPYC, Intel Xeon).", "PBEsol single points without a core hole and with each, in VASP, from a semilocal warm-up, 3 runs (170 to 171 atoms): 723 to 1,704 s each on 16 vCPUs (AMD EPYC).", "PBEsol single point without a core hole, in VASP, from a semilocal warm-up (170 atoms): 371 s on 16 vCPUs (AMD EPYC)."]}